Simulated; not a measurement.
{"formula": "TiMnRh2", "space_group": "Fm-3m", "property": "magnetic ground state among collinear orders", "method": {"name": "r²SCAN", "program": "dft", "known_error": "On metals of V to Ni other than oxides and halides in our tests, it told rightly whether a magnet has a net moment or is an antiferromagnet in 82 of 96, made strong magnets' net moments 14% too large on average, and gave moments to 13 of 22 that have no magnetic order. Its competing phases and elements may have used any of our builds. Put on one zero, their energies agreed within 0.13 meV per atom in nine of ten, but about one magnetic run in fifty ended in another state."}, "notes": ["The moments are spins alone, and a site's is that within a sphere whose radius is about 0.4 of its atom's shortest bond.", "The polarisation is averaged over about 0.1 eV.", "Moments that are too large can reverse the polarisation's sign, as they do in iron.", "In our tests r²SCAN made most magnetic metals' net moments too large, a few by over half. A weak moment can be several times too large, and even a large one may not be real."], "caution": "Some of these results are doubtful; see the notes after them.", "structure": {"cell": {"a": 6.12}, "sites": [["Ti", "4a", 0, 0, 0], ["Mn", "4b", 0.5, 0.5, 0.5], ["Rh", "8c", 0.25, 0.25, 0.25]], "relaxed_in": "r²SCAN", "starting_structure": "a calculated one from the Open Quantum Materials Database"}, "values": {"magnetic_order": "ferromagnetic", "kind_of_order_is_decided_in_this_method": true, "net_moment_μB_per_formula_unit": 4.93, "magnetisation_T": 1.0, "site_moments_μB": {"Mn": 3.99, "Rh": 0.46}, "spin_polarisation_at_fermi_level_percent": 25, "list_of_orders": [{"order": "parallel spins", "energy_meV_per_magnetic_atom": 0}, {"order": "spins opposed in 1/4 of the Mn–Mn pairs at 4.33 Å and half at 6.12 Å", "energy_meV_per_magnetic_atom": 54}, {"order": "spins opposed in half of the Mn–Mn pairs at 4.33 Å and all at 6.12 Å", "energy_meV_per_magnetic_atom": 86}, {"order": "spins opposed in 2/3 of the Mn–Mn pairs at 4.33 Å and none at 6.12 Å", "energy_meV_per_magnetic_atom": 92}]}, "ground_state": {"method": "r²SCAN", "program": "dft", "energy_above_hull_meV_per_atom": 0}, "notes_on_the_results": {"notes": ["By their coarse meshes of k-points, the list's energies can be several meV off.", "This is the lowest state found from six collinear starts. The list's distances and energies, per Mn, are from rougher runs with fewer k-points, on the structure relaxed from parallel spins. With the two compared states relaxed and with the full k-points, the best other state of short period (spins opposed in half of the pairs at 4.33 Å and all at 6.12 Å) lies 83 meV per Mn higher. An order that turns over less often, as with two layers up and two down, or unevenly, as with one spin in four, lies closer to parallel spins, at +54 meV per Mn in the rougher runs, but isn't counted as the best other state. The list leaves out further states, from +94 up."]}}